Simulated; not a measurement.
{"formula": "C17H13N3O2S", "space_group": "P-1", "property": "Bader charges", "method": {"name": "r²SCAN+rVV10, with Bader's analysis of the density", "program": "our DFT code", "known_error": "In our tests on over 100 crystals, our DFT code's and VASP's mean charges of an element differed by 0.01 e in the median, and by about 0.3 e at most, in perchlorates, where our DFT code's match a calculation with all the electrons."}, "notes": ["Sites are numbered by element in the order of the structure's list, and are given only where an element's atoms differ by 0.05 e or more.", "A Bader charge is not an oxidation state: in a salt it's usually smaller, and in an alloy it also counts how the atoms share the space.", "Our own script averages the atoms' charges, and gives any maximum of the density on a bond between two like atoms of a non-metal or metalloid to those atoms.", "The remaining notes are on the crystal's structure and ground state.", "In a crystal of molecules, the gap in r²SCAN+rVV10 was typically 35 to 45% narrower than by G₀W₀ in our tests."], "structure": {"cell": {"a": 4.215, "b": 10.375, "c": 16.237, "alpha": 87.94, "beta": 92.41, "gamma": 81.44}, "sites": [["C", "2i", 0.0392, 0.3203, 0.285], ["C", "2i", 0.0376, 0.772, 0.1167], ["C", "2i", 0.0281, 0.7681, 0.7735], ["C", "2i", 0.0632, 0.2473, 0.1459], ["C", "2i", 0.0792, 0.6863, 0.63], ["C", "2i", 0.2032, 0.4225, 0.2627], ["C", "2i", 0.2238, 0.3499, 0.124], ["C", "2i", 0.2565, 0.1476, 0.7774], ["C", "2i", 0.2829, 0.035, 0.9081], ["C", "2i", 0.2957, 0.4383, 0.1823], ["C", "2i", 0.288, 0.2824, 0.6477], ["C", "2i", 0.3522, 0.919, 0.4236], ["C", "2i", 0.3602, 0.1632, 0.6922], ["C", "2i", 0.3884, 0.0407, 0.8285], ["C", "2i", 0.4026, 0.2948, 0.5693], ["C", "2i", 0.4563, 0.9399, 0.3453], ["C", "2i", 0.477, 0.5468, 0.1599], ["H", "2i", 0.0082, 0.1807, 0.0992], ["H", "2i", 0.1594, 0.8461, 0.7558], ["H", "2i", 0.1461, 0.3653, 0.6735], ["H", "2i", 0.2586, 0.4892, 0.3093], ["H", "2i", 0.2085, 0.9977, 0.4536], ["H", "2i", 0.2782, 0.7926, 0.5523], ["H", "2i", 0.2911, 0.362, 0.0608], ["H", "2i", 0.2847, 0.4922, 0.8599], ["H", "2i", 0.35, 0.3864, 0.5337], ["H", "2i", 0.3707, 0.9523, 0.9501], ["H", "2i", 0.3955, 0.0362, 0.316], ["H", "2i", 0.5062, 0.6078, 0.212], ["H", "2i", 0.431, 0.0352, 0.1915], ["O", "2i", 0.0849, 0.5955, 0.5841], ["O", "2i", 0.1822, 0.7974, 0.6106], ["N", "2i", 0.0382, 0.2421, 0.8052], ["N", "2i", 0.0714, 0.1284, 0.9371], ["N", "2i", 0.4202, 0.8044, 0.4657], ["S", "2i", 0.3108, 0.653, 0.0726]], "relaxed_in": "r²SCAN+rVV10", "starting_structure": "a measured one from the Crystallography Open Database"}, "values": {"mean_charges_e": {"C": 0.27, "H": 0.13, "O": -1.24, "N": -1.29, "S": 0.11}, "charges_of_unlike_sites_e": {"C1": -0.03, "C2": 1.03, "C3": -0.05, "C4": -0.05, "C5": 1.68, "C6": -0.03, "C7": -0.05, "C8": 0.56, "C9": 0.58, "C10": 0.0, "C11": -0.02, "C12": 0.55, "C13": -0.02, "C14": -0.03, "C15": 0.55, "C16": -0.02, "C17": -0.1, "H1": 0.07, "H2": 0.07, "H3": 0.11, "H4": 0.08, "H5": 0.08, "H6": 0.63, "H7": 0.07, "H8": 0.09, "H9": 0.15, "H10": 0.09, "H11": 0.08, "H12": 0.08, "H13": 0.08, "N1": -1.27, "N2": -1.26, "N3": -1.33}, "mean_basin_volumes_Å3": {"C": 9.7, "H": 5.7, "O": 18.7, "N": 15.5, "S": 26.1}}, "ground_state": {"method": "r²SCAN+rVV10", "program": "our DFT code", "energy_above_hull_meV_per_atom": 221, "magnetic_order": "none"}, "notes_on_the_results": {"notes": ["The remaining notes are on the crystal's structure and ground state.", "Its volume ends 6% smaller than in the measured structure from which it began. The calculation leaves out thermal and zero-point expansion."]}, "run_times": {"this_property": ["Our DFT code, r²SCAN+rVV10 single point with Bader charges (72 atoms, 64 k-points): 66 s on 16 vCPUs (Intel Xeon)."]}}